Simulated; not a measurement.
{"formula": "MgGa2Te3Se", "space_group": "P1", "property": "Bader charges", "method": {"name": "r²SCAN+rVV10, with Bader's analysis of the density", "program": "our DFT code", "known_error": "In our tests on over 100 crystals, our DFT code's and VASP's mean charges of an element differed by 0.01 e in the median, and by about 0.3 e at most, in perchlorates, where our DFT code's match a calculation with all the electrons."}, "notes": ["A Bader charge is not an oxidation state: in a salt it's usually smaller, and in an alloy it also counts how the atoms share the space.", "Our own script averages the atoms' charges, and gives any maximum of the density on a bond between two like atoms of a non-metal or metalloid to those atoms.", "The values leave out spin–orbit coupling.", "The remaining notes are on the crystal's structure and ground state.", "The gap in r²SCAN+rVV10 is typically 20 to 30% too narrow, by our tests.", "With spin–orbit coupling a gap in r²SCAN+rVV10 is usually too narrow, so it needn't be nearer the real one than the gap without."], "structure": {"cell": {"a": 6.035, "b": 6.106, "c": 7.112, "alpha": 115.06, "beta": 113.86, "gamma": 91.01}, "sites": [["Mg", "1a", 0, 0, 0], ["Ga", "1a", 0.5273, 0.5286, 0.0087], ["Ga", "1a", 0.7612, 0.2862, 0.5197], ["Te", "1a", 0.1496, 0.1425, 0.7354], ["Te", "1a", 0.4024, 0.8855, 0.2875], ["Te", "1a", 0.9106, 0.4336, 0.2848], ["Se", "1a", 0.621, 0.6266, 0.7463]], "relaxed_in": "r²SCAN+rVV10", "starting_structure": "a calculated one from the Open Quantum Materials Database"}, "values": {"mean_charges_e": {"Mg": 1.61, "Ga": 0.79, "Te": -0.74, "Se": -0.97}, "mean_basin_volumes_Å3": {"Mg": 7.5, "Ga": 17.2, "Te": 44.1, "Se": 37.1}}, "ground_state": {"method": "r²SCAN+rVV10", "program": "our DFT code", "energy_above_hull_meV_per_atom": 43, "magnetic_order": "none"}, "run_times": {"this_property": ["Our DFT code, r²SCAN+rVV10 single point with Bader charges (7 atoms, 180 k-points): 18 s on 16 vCPUs (AMD EPYC)."]}}